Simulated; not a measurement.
{"formula": "ZnGeN2", "space_group": "I-42d", "property": "Seebeck coefficient against doping and temperature", "of": {"carriers": "holes"}, "method": {"name": "Boltzmann equation at a constant relaxation time, on HSE06's bands with spin–orbit coupling, as our own script fitted them to its levels and r²SCAN's", "program": "The DFT code and BoltzTraP2 26.3.1", "known_error": "In our only tests with gaps over 1 eV in r²SCAN, on three oxides and TiCoSb, whose gaps reach 2.2 eV, it fell short of all 14 measured coefficients, typically by a third."}, "notes": ["BoltzTraP2 interpolated the bands from 195 k-points that symmetry leaves distinct, and misses further points near the edges by about 1 meV.", "Each mass is that of one parabolic band with as many holes and the same conductivity or Seebeck coefficient.", "The values without an axis are for grains of all orientations side by side.", "While one sign of carrier conducts, the coefficient depends on how the relaxation time changes with energy, and not on its length. The second set of values has scattering in proportion to the density of states, which in doped crystals missed measurements by more, nearly always falling short, and sometimes had the wrong sign.", "Doping only moves the Fermi level in the static crystal's bands, which is crude at 10²¹ per cm³. Phonon drag and polarons are left out, and whether the crystal can be so doped or so heated isn't calculated.", "The remaining notes are on the crystal's structure and ground state.", "The gap in r²SCAN is typically 20 to 30% too narrow, by our tests."], "values": {"net_doping_per_cm3": [1e+18, 1e+19, 1e+20, 1e+21], "seebeck_coefficient_microvolt_per_K": {"300 K": [530, 340, 188, 88], "600 K": [696, 498, 310, 154], "900 K": [773, 575, 380, 201]}, "seebeck_coefficient_with_scattering_by_density_of_states_microvolt_per_K": {"300 K": [395, 207, 74, 34], "600 K": [549, 353, 175, 70], "900 K": [642, 445, 255, 107]}, "seebeck_coefficient_by_axis_microvolt_per_K": {"a": {"300 K": [552, 360, 196, 88], "600 K": [701, 504, 314, 154], "900 K": [775, 577, 382, 201]}, "c": {"300 K": [500, 312, 176, 89], "600 K": [685, 489, 304, 154], "900 K": [770, 572, 377, 200]}}, "conductivity_over_relaxation_time_1e18_per_ohm_m_s": {"300 K": [0.033, 0.32, 3.0, 26], "600 K": [0.027, 0.27, 2.7, 24], "900 K": [0.024, 0.24, 2.4, 22]}, "conductivity_over_relaxation_time_by_axis_1e18_per_ohm_m_s": {"a": {"300 K": [0.028, 0.28, 2.8, 25], "600 K": [0.026, 0.26, 2.6, 24], "900 K": [0.023, 0.23, 2.3, 21]}, "c": {"300 K": [0.043, 0.4, 3.2, 27], "600 K": [0.03, 0.3, 2.8, 25], "900 K": [0.025, 0.25, 2.5, 23]}}, "fermi_level_below_the_valence_band_top_eV": {"300 K": [-0.08, -0.02, 0.06, 0.18], "600 K": [-0.25, -0.13, 0.0, 0.16], "900 K": [-0.45, -0.27, -0.09, 0.11]}, "conductivity_mass_in_electron_masses": {"300 K": [0.85, 0.87, 0.95, 1.1], "600 K": [1.0, 1.0, 1.1, 1.2], "900 K": [1.2, 1.2, 1.2, 1.3]}, "seebeck_mass_in_electron_masses": {"300 K": [1.3, 1.4, 1.9, 3.1], "600 K": [2.4, 2.4, 2.6, 3.2], "900 K": [2.9, 2.9, 3.0, 3.2]}, "highest_power_factor_over_relaxation_time_1e10_W_per_m_K2_s": {"300 K": 20, "600 K": 57, "900 K": 89}, "doping_at_that_power_factor_per_cm3": {"300 K": 1e+21, "600 K": 1e+21, "900 K": 1e+21}, "seebeck_coefficient_at_that_power_factor_microvolt_per_K": {"300 K": 88, "600 K": 154, "900 K": 201}, "with_a_coefficient_of_at_least_100_microvolt_per_K": {"highest_power_factor_over_relaxation_time_1e10_W_per_m_K2_s": {"300 K": 19}, "doping_at_that_power_factor_per_cm3": {"300 K": 7e+20}, "seebeck_coefficient_at_that_power_factor_microvolt_per_K": {"300 K": 101}}, "gap_of_these_bands_eV": 3.0}, "structure": {"cell": {"a": 4.552, "c": 8.742}, "sites": [["Zn", "4a", 0, 0, 0], ["Ge", "4b", 0, 0, 0.5], ["N", "8d", 0.2823, 0.25, 0.125]], "relaxed_in": "r²SCAN", "starting_structure": "a calculated one from the Alexandria database"}, "ground_state": {"method": "r²SCAN", "program": "dft", "energy_above_hull_meV_per_atom": 6, "magnetic_order": "none"}, "notes_on_the_results": {"notes": ["The bands are r²SCAN's, corrected by a fit to HSE06's own levels at 46 k-points. Near the edges the fit misses a point that is left out of it by about 2 meV, on average.", "The bands have a gap of 3.00 eV, against a gap of 2.04 eV in r²SCAN with spin–orbit coupling.", "Within 0.3 eV of their top, the valence bands have maxima at Γ (one valley) and at Γ (one valley, shared by 2 bands, 0.15 eV lower).", "The highest power factor is sought among the dopings of 10¹⁷ to 10²¹ per cm³ that give the coefficient the carriers' own sign, and leave the Fermi level within 0.5 eV of the gap. At 300, 600 and 900 K it is still rising at one of those limits. At 300 K its coefficient is under 100 μV/K in size, so the carriers' own conduction of heat would leave a poor thermoelectric.", "The remaining notes are on the crystal's structure and ground state.", "The crystal lies 6 meV per atom above another structure of this formula, a measured one (COD 1528213) in space group Pna2_1."]}, "run_times": {"this_property": ["r²SCAN+SOC single point with band energies, 3 runs (8 atoms, 5×5×5 k-mesh): from 8 s (bands at 50 k-points) to 11 s (bands at 90 k-points) on 16 vCPUs (AMD EPYC), summing to 28 s.", "r²SCAN+SOC single point with band energies, 4 runs (8 atoms, 5×5×5 k-mesh): from 9 s (bands at 3 k-points) to 13 s (bands at 12 k-points) on 4 vCPUs (AMD EPYC), summing to 42 s.", "Gaussian-process model of a hybrid's correction to the bands, 3 runs: 1 to 2 s each on 4 vCPUs (Intel Xeon), summing to 5 s.", "HSE06+SOC single point with band energies, 2 runs (8 atoms, 75 k-points, light settings): 50 s (bands at 19 k-points) and 63 s (bands at 15 k-points) on 16 vCPUs.", "BoltzTraP2, band interpolation and Boltzmann transport (8 atoms, 10 bands, 195 irreducible k-points): 8 s on 4 vCPUs (Intel Xeon).", "BoltzTraP2, band interpolation and search for valleys (8 atoms, 10 bands, 195 irreducible k-points): 4 s on 4 vCPUs (Intel Xeon).", "Together these used 42 vCPU-minutes."]}}